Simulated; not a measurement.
{"formula": "Ga2O3", "space_group": "C2/m", "property": "the elastic constants, and the bulk, shear and Young's moduli", "method": {"name": "small strains, starting from the crystal as relaxed in vdW-DF-cx", "program": "VASP 6.6.1", "run_in": "vdW-DF-cx", "as_run": ["VASP strained the relaxed crystal, in vdW-DF-cx."], "in_general": "The cell is strained slightly along each independent direction, its atoms are relaxed, and the elastic constants are read from the stresses, in the ground state's own method and magnetic order. The moduli are Hill's means for a dense polycrystal at 0 K. They say how a perfect crystal gives at first, and nothing of when it yields or breaks. Our DFT code, VASP or ABINIT gives the forces and stresses, and our own scripts fit the constants to them. Outside our DFT code they also relax the atoms, and they correct VASP's stress for its cutoff."}, "notes": ["VASP strained the relaxed crystal, in vdW-DF-cx."], "structure": {"cell": {"a": 12.299, "b": 3.058, "c": 5.832, "beta": 103.77}, "sites": [["Ga", "4i", 0.0909, 0, 0.2955], ["Ga", "4i", 0.3412, 0, 0.1859], ["O", "4i", 0.1665, 0, 0.6096], ["O", "4i", 0.1729, 0, 0.0619], ["O", "4i", 0.4962, 0, 0.7551]], "relaxed_in": "vdW-DF-cx", "starting_structure": "a measured one from the Crystallography Open Database"}, "values": {"bulk_modulus_in_GPa": 166, "shear_modulus_in_GPa": 71, "Young's_modulus_in_GPa": 186}, "notes_on_the_results": {"notes": ["Elastic constants in GPa (atoms relaxed under strains of about 1%, x along a and y in the plane of a and b): C₁₁ = 216, C₁₂ = 113, C₁₃ = 130, C₂₂ = 326, C₂₃ = 79.3, C₃₃ = 319, C₄₄ = 52.0, C₅₅ = 63.7, C₆₆ = 90.3, C₁₅ = −19.0, C₂₅ = 10.9, C₃₅ = 8.2, C₄₆ = 18.7.", "A polycrystal, by Hill's mean: bulk modulus 166 GPa, shear modulus 71.0 GPa, Young's modulus 186 GPa, Poisson's ratio 0.31."]}, "run_times": {"this_calculation": ["The learned potential PET-OMat, finite-difference Hessian to precondition DFT's relaxation, 9 runs (10 atoms): 9 to 10 s each on 4 vCPUs, summing to 83 s.", "VASP, vdW-DF-cx relaxation in a fixed cell for the elastic constants, 9 runs (10 atoms, 200 k-points): from 2.7 min (2 steps) to 4.4 min (3 steps) on 16 vCPUs, summing to 32 min.", "Together these used 8.5 vCPU-hours."]}}